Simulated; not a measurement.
{"formula": "Sr2Cu(BO3)2", "space_group": "C2/m", "property": "effective masses", "method": {"name": "r²SCAN without spin–orbit coupling or phonons, as the bare bands' conductivity masses, averaged over each edge's carriers at 300 K", "program": "The DFT code and BoltzTraP2 26.3.1"}, "notes": ["A carrier's mass is the harmonic mean over directions.", "The distance to the next band is the least at one k-point, among the states within 0.1 eV of the edge.", "The masses are averaged over magnetic domains.", "The moments are held in their order, which a real crystal may have lost at 300 K. Another order, even of nearly the same energy, can halve or double a heavy mass.", "Values are capped at 50 mₑ. A heavier mass is only rough, and the interpolation's noise can make it far too light.", "The remaining notes are on the crystal's structure and ground state.", "r²SCAN can choose the wrong magnetic order, or give one to a crystal that really has none."], "caution": "Some of these results are doubtful; see the notes after them.", "values": {"electron_mass_mₑ": 5.1, "electron_masses_by_direction_mₑ": {"along b": 1.7, "at 3° from the normal to the ab plane": "over 50", "at 3° from a": "over 50"}, "electron_density_of_states_mass_mₑ": 16, "effective_density_of_conduction_states_at_300_K_per_cm3": 1.6e+21, "distance_to_the_next_conduction_band_of_its_spin_eV": 2.89, "hole_mass_mₑ": 8.5, "hole_masses_by_direction_mₑ": {"along b": 3.6, "at 4° from the normal to the ab plane": 16, "at 4° from a": "over 50"}, "hole_density_of_states_mass_mₑ": 14, "effective_density_of_valence_states_at_300_K_per_cm3": 1.3e+21, "distance_to_the_next_valence_band_of_its_spin_eV": 0.29}, "structure": {"cell": {"a": 9.948, "b": 4.978, "c": 5.874, "beta": 115.84}, "sites": [["Sr", "4i", 0.1987, 0, 0.6962], ["Cu", "2a", 0, 0, 0], ["B", "4i", 0.4762, 0, 0.235], ["O", "4i", 0.3283, 0, 0.1711], ["O", "8j", 0.0575, 0.2627, 0.2713]], "relaxed_in": "r²SCAN", "starting_structure": "a calculated one from the Alexandria database"}, "ground_state": {"method": "r²SCAN", "program": "dft", "energy_above_hull_meV_per_atom": 7, "magnetic_order": "antiferromagnetic"}, "notes_on_the_results": {"notes": ["Electrons: 1.74 mₑ along b, 120 at 3° from the normal to the ab plane and 530 at 3° from a, with a harmonic mean of 5.14. Their density-of-states mass, with all bands and valleys, is 15.9 mₑ. At the edge's own wavevector, the next band of its spin lies 4.17 eV higher. Among the states within 0.1 eV of the edge, that vertical distance falls to about 2.89 eV.", "Holes: 3.64 mₑ along b, 15.9 at 4° from the normal to the ab plane and 65 at 4° from a, with a harmonic mean of 8.50. Their density-of-states mass, with all bands and valleys, is 14.0 mₑ. At the edge's own wavevector, the next band of its spin lies 0.51 eV lower. Among the states within 0.1 eV of the edge, that vertical distance falls to about 0.29 eV.", "The gap of these bands, 1.83 eV, is well under HSE06's, 4.02, but HSE06 can overstate the gaps of such compounds, so either may be the nearer.", "The magnetic cell is twice as large as the crystal's primitive cell. That folds the bands, so the next band can be the same one, brought from another wavevector.", "The remaining notes are on the crystal's structure and ground state.", "The crystal lies 7 meV per atom above another structure of this formula, a measured one (COD 1510650) in space group P2_1/c.", "Without a U, the gap in r²SCAN of a compound with moments on an open d shell can be several times too narrow."], "on_the_method": {"known_error": "We have no test on magnets or on bands as narrow as its electrons' and holes', whose masses depend strongly on the functional, and whose real carriers often hop as small polarons."}}, "run_times": {"this_property": ["r²SCAN single point with band energies, 6 runs (22 atoms, 160 k-points, spin-polarised): from 18 s (bands at 2 k-points) to 52 s (bands at 320 k-points) on 16 vCPUs (AMD EPYC), summing to 3.6 min.", "BoltzTraP2, band interpolation and Boltzmann transport (22 atoms, 6 bands, 630 irreducible k-points): 12 s on 4 vCPUs (AMD EPYC).", "Together these used 59 vCPU-minutes."]}}